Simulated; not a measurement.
{"formula": "Mo6Fe11C5", "space_group": "C2/m", "property": "orbital make-up of the electronic states", "method": {"name": "r²SCAN, with Löwdin's projections of the states", "program": "our DFT code", "known_error": "In our tests on 61 crystals, our DFT code and VASP agreed within 0.05 eV on a centre and 1 point on a share nine times in ten, but another choice of orbitals often changes a share by 10 to 60% of itself, and typically moves a centre by 0.1 eV, or by 0.3 for an early metal's d and 0.7 for a metal's p."}, "notes": ["Our DFT code projects the states on free atoms' orbitals, made orthogonal by Löwdin's method, and our own script averages over energy, so counts and shares are approximate.", "A shell's centre is the mean energy of the middle 80% of its filled states, over all its element's atoms, and its marks are the means around their 10% and 90% points. Its count includes its share of the bonds, so a formally empty shell has one too.", "Energies are from the Fermi level, and states are counted down to −12 eV, or −17 for Mo 4d and C 2p. A shell may have gaps between its marks, so its centre is a mean and needn't be a level. Weight in a distant band can pull a mark far out, and the centre too.", "Densities of states are of both spins, and are converged to about 5%, except beside narrow peaks and in dips. Those at the Fermi level are averaged over about 0.1 eV, so beside a steep edge they take in its tail.", "The rest of the states lies in shells that aren't named, such as most elements' outer s, or in no orbital, as between the atoms. Most metals' empty p shells aren't projected on, so their neighbours' counts and shares take in part of that weight.", "The remaining notes are on the crystal's structure and ground state.", "r²SCAN puts the magnetic metals Cr, Fe and Co too low in energy beside many of their compounds, so one that has been made can seem unstable, most of all where that element is among its competing phases.", "r²SCAN can give a metal moments that are too large, or that the real one lacks, and can choose the wrong order."], "values": {"filled_shells": {"Mo 4d": {"electrons_per_atom": 5.2, "centre_eV": -3.25, "lower_mark_eV": -7.1, "upper_mark_eV": -0.7}, "Fe 3d": {"electrons_per_atom": 6.6, "centre_eV": -2.94, "lower_mark_eV": -5.1, "upper_mark_eV": -0.9}, "C 2p": {"electrons_per_atom": 3.4, "centre_eV": -5.28, "lower_mark_eV": -7.1, "upper_mark_eV": -2.1}}, "states_at_the_fermi_level_per_eV_per_atom": 0.57, "mean_states_per_eV_per_atom_in_ranges_from_the_fermi_level": {"−1.5 to 0 eV": 0.72, "−0.3 to 0 eV": 0.53, "0 to 0.3 eV": 0.6, "0 to 1.5 eV": 0.76}, "shares_at_the_fermi_level_percent": {"Fe 3d": 51, "Mo 4d": 36, "C 2p": 5, "the rest": 7}, "states_at_the_fermi_level_per_eV_per_atom_of_its_element": {"Mo 4d": 0.75, "Fe 3d": 0.59, "C 2p": 0.13}}, "structure": {"cell": {"a": 10.959, "b": 7.647, "c": 6.72, "beta": 119.11}, "sites": [["Mo", "4i", 0.1116, 0, 0.7142], ["Mo", "8j", 0.1179, 0.3017, 0.9605], ["Fe", "2a", 0, 0, 0], ["Fe", "4h", 0, 0.3338, 0.5], ["Fe", "4i", 0.2655, 0, 0.2183], ["Fe", "4i", 0.3592, 0, 0.6794], ["Fe", "8j", 0.14, 0.1691, 0.3701], ["C", "2b", 0, 0.5, 0], ["C", "8j", 0.2053, 0.2413, 0.7137]], "relaxed_in": "r²SCAN", "starting_structure": "a calculated one from the Materials Project"}, "ground_state": {"method": "r²SCAN", "program": "our DFT code", "energy_above_hull_meV_per_atom": 139, "magnetic_order": "ferromagnetic"}, "notes_on_the_results": {"notes": ["Within 1.5 eV of the Fermi level the density of states, per eV and atom and averaged over about 0.1 eV, is highest (1.09) at the lower end of that range. Within 1.5 eV of the Fermi level it is lowest (0.52) at −0.20 eV."]}, "run_times": {"this_property": ["Our DFT code, r²SCAN single point with density of states (22 atoms, 6×6×6 k-mesh, 11×11×11 k-mesh for the density of states, spin-polarised): 4.3 min on 16 vCPUs (AMD EPYC)."]}}